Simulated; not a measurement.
{"formula": "BeBrCl", "space_group": "Ima2", "property": "effective masses", "method": {"name": "r²SCAN+rVV10 without spin–orbit coupling or phonons, as the bare bands' conductivity masses, averaged over each edge's carriers at 300 K", "program": "The DFT code and BoltzTraP2 26.3.1", "known_error": "We have no test on bands as narrow as its holes', whose masses depend strongly on the functional, and whose real carriers often hop as small polarons, while in our tests the electrons' masses of 12 semiconductors were 8% off HSE06's."}, "notes": ["A carrier's mass is the harmonic mean over directions.", "The distance to the next band is the least at one k-point, among the states within 0.1 eV of the edge.", "Coordinates of k are in the reciprocal axes of the conventional cell.", "The remaining notes are on the crystal's structure and ground state.", "The gap of a halide in r²SCAN+rVV10 is typically 25 to 35% too narrow, by our tests."], "structure": {"cell": {"a": 5.34, "b": 10.222, "c": 5.351}, "sites": [["Be", "4a", 0, 0, 0], ["Br", "4b", 0.25, 0.1213, 0.2268], ["Cl", "4b", 0.25, 0.6042, 0.2961]], "relaxed_in": "r²SCAN+rVV10", "starting_structure": "a calculated one from the Open Quantum Materials Database"}, "values": {"electron_mass_mₑ": 0.61, "electron_masses_by_direction_mₑ": {"along a": 0.53, "along c": 0.61, "along b": 0.74}, "electron_density_of_states_mass_mₑ": 0.62, "effective_density_of_conduction_states_at_300_K_per_cm3": 1.2e+19, "conduction_bottom_at": "Γ", "distance_to_the_next_conduction_band_eV": 0.09, "hole_mass_mₑ": 5.0, "hole_masses_by_direction_mₑ": {"along a": 3.4, "along c": 4.1, "along b": 18}, "hole_density_of_states_mass_mₑ": 7.7, "effective_density_of_valence_states_at_300_K_per_cm3": 5.3e+20, "valence_top_at": "zone-boundary point k = (0, 0.5, 0.5)", "distance_to_the_next_valence_band_eV": 0.2}, "ground_state": {"method": "r²SCAN+rVV10", "program": "dft", "energy_above_hull_meV_per_atom": 12, "magnetic_order": "none"}, "run_times": {"this_property": ["r²SCAN+rVV10 single point with band energies, 2 runs (6 atoms, 72 k-points): 9 s (bands at 66 k-points) and 17 s (bands at 144 k-points) on 4 vCPUs (Intel Xeon).", "r²SCAN+rVV10 single point with band energies, 3 runs (6 atoms, 72 k-points): from 5 s (bands at 292 k-points) to 9 s (bands at 320 k-points) on 16 vCPUs (Intel Xeon), summing to 20 s.", "BoltzTraP2, band interpolation and Boltzmann transport (6 atoms, 4 bands, 462 irreducible k-points): 5 s on 4 vCPUs (Intel Xeon).", "Together these used 7.4 vCPU-minutes."]}}